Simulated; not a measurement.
{"material": "amorphous SiO₂/largely crystalline HfO₂ with an oxide layer of 50% Ga and 50% In, at 10.9×10¹⁴ cations/cm²", "family": "thinner and thicker dipole layers between amorphous silica and largely crystalline hafnia", "design": {"dopant": "In", "codopant": "Ga", "share": 50, "cations": 12}, "added_cations_1e14_per_cm2": {"Ga": 5.44, "In": 5.44}, "method": "Learned potentials made this structure. NEP89 quenched the two films, and PET-MAD relaxed them, and then, with every mass set to 25 u, melted the middle of the stack at 5000 K, held it at 3200 K for 4.5 ps, cooled it to 1400 K in 9 ps and then to 100 K, and relaxed it. r²SCAN at 500 eV (PAW, Γ point, dipole correction) then relaxed it for up to 12 steps, towards 0.12 eV/Å. Atoms tagged 0 stayed where the potentials put them, and those tagged 2 moved as one body. The undoped stacks' and crystalline oxides' values were calculated beforehand in the DFT code, with the same PAW files. A threshold shift is the vacuum step of a blank, which is the same stack with a layer of HfO₂, less this stack's. The blank's layer has as many cations as this one. What HSE06 adds to the blank is taken from a blank with eight. No cell was tested for whether bonds still join the silica to the hafnia.", "check_against_measurements": "At this dose the method failed its check. With La, Al and Y, mean shifts from the blank were 0.37 V off, where predicting no shift gives 0.29, though the three came out in the measured order. From the stack with no layer, which wasn't the check's zero, they were 0.20 V off. The measured values were interpolated or scaled from other doses, and the other elements and quantities are unchecked at this one. No measured shift was compared for Ga. No measured shift was compared for In.", "limits": "There is no silicon channel, gate metal or fixed charge, and the layer was put at the interface by hand. The potentials have no explicit long-range electrostatics. PET-MAD's energies favour large dipoles more than r²SCAN's do, so it probably exaggerates differences between layers. The slab's free faces can set its gap. The melt's height is fixed by an assumed volume for each oxide, which the added thickness mostly repeats.", "note": "This is one small glass. Its step scatters from glass to glass by 0.6 to 1.2 V, depending on the layer, so only the mean of many is a prediction. A state's shares are as the DFT code divides it among the atoms, and another division would give other shares.", "zero_of_the_shifts": "The blank only adds HfO₂ to HfO₂, which should shift nothing, yet its vacuum step lies 0.41 ± 0.05 V from that of the stack with no layer, for an unknown cause. So the zero of these shifts is unsure by about that much, and those from the blank were mostly more negative than the measured ones. This layer's mean shift is negative from the blank and positive from the stack with no layer, so the calculation doesn't show which way it moves a threshold.", "threshold_shift_of_all_cells_V": {"mean": -0.045, "standard_error": 0.074, "cells": 126, "mean_from_the_stack_with_no_layer": 0.359}, "r2SCAN": {"vacuum_step_hafnia_less_silica_eV": -0.406, "slab_gap_eV": 2.431, "highest_filled_state_shares": {"Si": 0.0, "O": 0.95, "Hf": 0.0, "Ga": 0.02, "In": 0.02}, "lowest_empty_state_shares": {"Si": 0.04, "O": 0.53, "Hf": 0.01, "Ga": 0.05, "In": 0.36}, "threshold_shift_V": -1.047, "largest_force_left_eV_per_angstrom": 0.348, "dopants": {"Ga": {"effective_coordination_number": 4.31, "oxygen_bond_angstrom": 1.899, "share_of_its_oxygens_on_Si": 0.2, "share_of_its_oxygens_on_Hf": 0.64}, "In": {"effective_coordination_number": 4.78, "oxygen_bond_angstrom": 2.137, "share_of_its_oxygens_on_Si": 0.36, "share_of_its_oxygens_on_Hf": 0.48}}, "Si_O_Si_bridges": 42, "oxygens_on_one_Si": 12, "O_O_bonds": 0}, "structure_from_the_learned_potentials": {"cell_angstrom": [10.5, 10.5, 30.0], "elements": "Si O Si O O O O O O Si O O Si O O O Si O O O Si O O O Si O O O O O Si O Si Si Si Si Si Si O O O O O Si Si O O O Si O O Si O Si Si O O Si O Si O O O O Si O O O O O Si O O O O Hf O O O O Hf O O Hf O Hf Hf O O O O O Hf O Hf O Hf O Hf Hf Hf O Hf O Hf O Hf O Hf O O Hf O O Hf O Hf O O O O O O Hf Hf Hf Hf O O O O Hf O O O O O O O O O Hf O O O O Ga Ga O O In O O In O Ga In O O Ga O O O O O O In In O O Ga Ga In O", "tags": "110101100111101110000000111110101111000111001001001010011001101110010001122221121222121211112112111212122211222112112211121112211222222211112212111111111111111111111111111111", "positions_angstrom": [[2.805, 2.62, 12.808], [5.631, 5.048, 11.906], [9.562, 9.841, 6.632], [8.158, 5.345, 12.557], [8.583, 8.67, 6.024], [10.477, 4.219, 17.263], [9.393, 2.982, 11.613], [3.155, 3.699, 8.187], [9.185, 4.072, 5.927], [2.683, 7.671, 11.84], [1.11, 9.594, 9.893], [10.296, 10.006, 12.161], [7.712, 8.167, 9.853], [2.905, 9.26, 7.92], [3.553, 10.444, 10.331], [5.633, 3.526, 9.795], [2.68, 9.312, 9.522], [1.441, 1.63, 7.623], [7.373, 2.01, 6.107], [2.531, 6.176, 7.637], [7.741, 3.559, 6.558], [5.068, 5.57, 7.917], [2.299, 7.861, 5.696], [6.284, 1.317, 8.378], [9.197, 9.742, 13.319], [1.114, 2.955, 9.869], [9.307, 8.317, 10.261], [0.541, 5.067, 11.375], [7.86, 10.489, 12.6], [8.574, 0.166, 7.649], [7.859, 8.703, 18.832], [7.752, 3.458, 8.214], [3.869, 10.44, 11.943], [6.798, 2.574, 9.26], [4.682, 4.276, 10.865], [6.918, 0.299, 11.266], [7.122, 0.737, 7.122], [2.515, 6.272, 6.019], [0.587, 4.054, 7.642], [10.076, 4.446, 14.148], [5.494, 0.276, 12.097], [3.721, 5.322, 10.075], [2.121, 0.061, 5.719], [1.067, 1.28, 6.054], [6.804, 6.14, 12.113], [4.037, 5.784, 5.542], [10.129, 0.573, 5.719], [3.022, 7.879, 10.244], [3.575, 5.255, 8.471], [0.416, 9.106, 7.144], [3.218, 1.048, 12.889], [7.108, 8.424, 6.723], [8.374, 6.554, 15.649], [5.492, 5.781, 6.356], [1.964, 9.177, 6.594], [6.994, 9.556, 10.28], [3.154, 9.963, 15.56], [1.657, 3.068, 8.359], [7.347, 8.009, 8.282], [0.406, 3.46, 11.266], [7.12, 6.936, 10.712], [6.373, 9.893, 6.563], [3.385, 8.995, 12.513], [6.548, 9.125, 19.765], [0.128, 8.94, 10.976], [0.985, 2.749, 5.345], [1.237, 5.369, 5.471], [7.28, 1.717, 10.602], [6.233, 7.219, 6.09], [6.572, 4.59, 6.03], [0.334, 4.105, 6.042], [6.291, 7.07, 13.303], [7.949, 1.819, 16.886], [2.512, 8.322, 22.835], [0.749, 3.389, 24.65], [4.261, 7.209, 23.122], [6.006, 5.802, 22.636], [5.094, 9.369, 17.615], [4.268, 1.793, 20.831], [7.765, 0.582, 24.587], [4.293, 8.335, 19.254], [4.257, 3.393, 24.648], [0.755, 0.58, 24.593], [4.254, 1.958, 23.123], [9.682, 1.757, 18.85], [0.761, 7.206, 23.128], [0.685, 3.444, 19.006], [7.753, 3.392, 24.646], [0.782, 1.793, 20.976], [6.327, 9.168, 15.044], [0.738, 1.722, 16.207], [7.353, 2.667, 14.088], [9.503, 4.541, 24.223], [5.574, 1.231, 15.895], [5.973, 5.687, 20.469], [2.499, 0.545, 22.638], [8.948, 5.818, 17.383], [2.555, 7.222, 19.046], [9.722, 0.503, 20.54], [2.503, 4.541, 24.223], [0.795, 8.383, 19.104], [6.005, 3.073, 22.828], [4.003, 5.353, 17.26], [4.253, 5.832, 24.589], [0.751, 1.955, 23.121], [4.267, 8.641, 24.65], [7.819, 2.95, 18.869], [0.874, 4.536, 20.656], [6.006, 4.542, 24.217], [7.76, 8.641, 24.648], [6.011, 8.325, 22.826], [2.507, 0.479, 20.453], [2.394, 5.27, 15.985], [9.504, 5.801, 22.642], [2.503, 5.734, 20.468], [2.508, 4.516, 18.695], [9.514, 9.794, 24.219], [9.514, 8.323, 22.835], [0.6, 7.046, 20.901], [4.301, 7.079, 21.025], [2.375, 1.884, 18.854], [0.766, 8.638, 24.655], [0.88, 9.786, 20.677], [5.932, 0.445, 20.562], [9.57, 0.654, 16.733], [7.756, 1.957, 23.117], [6.014, 9.791, 24.218], [7.817, 6.573, 21.006], [5.092, 6.425, 18.699], [6.008, 0.549, 22.636], [7.752, 5.834, 24.595], [7.761, 7.208, 23.122], [4.257, 0.582, 24.592], [2.502, 3.069, 22.838], [9.509, 0.548, 22.632], [2.497, 5.797, 22.64], [5.154, 4.763, 15.595], [4.236, 9.786, 20.701], [6.239, 1.385, 18.826], [2.634, 9.666, 18.802], [0.755, 5.83, 24.6], [2.512, 9.791, 24.223], [9.18, 9.152, 19.7], [9.503, 3.076, 22.83], [0.969, 7.775, 11.836], [9.18, 10.478, 14.754], [9.609, 5.78, 20.736], [6.324, 0.285, 17.331], [0.328, 9.869, 17.621], [1.274, 2.625, 12.363], [2.227, 0.391, 17.061], [9.224, 4.456, 19.442], [7.765, 7.188, 18.36], [3.761, 5.613, 14.361], [7.52, 4.315, 17.429], [8.672, 3.568, 13.185], [1.074, 3.744, 15.494], [7.83, 1.377, 20.924], [4.777, 3.533, 17.823], [3.951, 3.129, 19.409], [2.891, 3.464, 14.169], [4.253, 7.086, 15.926], [6.658, 3.903, 20.127], [8.971, 8.129, 13.46], [3.004, 6.368, 12.657], [7.929, 9.788, 17.551], [6.359, 3.221, 16.053], [10.122, 6.15, 12.846], [4.147, 4.521, 20.667], [3.812, 3.22, 11.681], [7.376, 7.649, 14.661], [4.539, 8.862, 15.875], [6.697, 0.644, 14.302], [10.403, 6.932, 18.164]]}, "structure_after_r2SCAN": {"cell_angstrom": [10.5, 10.5, 30.0], "elements": "Si O Si O O O O O O Si O O Si O O O Si O O O Si O O O Si O O O O O Si O Si Si Si Si Si Si O O O O O Si Si O O O Si O O Si O Si Si O O Si O Si O O O O Si O O O O O Si O O O O Hf O O O O Hf O O Hf O Hf Hf O O O O O Hf O Hf O Hf O Hf Hf Hf O Hf O Hf O Hf O Hf O O Hf O O Hf O Hf O O O O O O Hf Hf Hf Hf O O O O Hf O O O O O O O O O Hf O O O O Ga Ga O O In O O In O Ga In O O Ga O O O O O O In In O O Ga Ga In O", "tags": "110101100111101110000000111110101111000111001001001010011001101110010001122221121222121211112112111212122211222112112211121112211222222211112212111111111111111111111111111111", "positions_angstrom": [[2.962, 2.746, 12.885], [5.732, 5.263, 11.828], [9.562, 9.841, 6.632], [8.301, 5.609, 12.502], [8.583, 8.67, 6.024], [10.897, 4.634, 17.09], [9.585, 3.13, 11.671], [3.155, 3.699, 8.187], [9.185, 4.072, 5.927], [2.72, 7.824, 11.779], [1.156, 9.723, 9.792], [10.358, 10.272, 11.963], [7.76, 8.324, 9.823], [2.905, 9.26, 7.92], [3.623, 10.522, 10.211], [5.633, 3.589, 9.766], [2.716, 9.394, 9.489], [1.441, 1.63, 7.623], [7.373, 2.01, 6.107], [2.531, 6.176, 7.637], [7.741, 3.559, 6.558], [5.068, 5.57, 7.917], [2.299, 7.861, 5.696], [6.284, 1.317, 8.378], [9.3, 10.031, 13.151], [1.185, 3.009, 9.894], [9.365, 8.45, 10.168], [0.5, 5.323, 11.154], [7.926, 10.747, 12.515], [8.574, 0.166, 7.649], [8.23, 9.065, 18.642], [7.752, 3.458, 8.214], [3.908, 10.579, 11.829], [6.779, 2.614, 9.238], [4.769, 4.377, 10.888], [6.934, 0.463, 11.226], [7.122, 0.737, 7.122], [2.515, 6.272, 6.019], [0.587, 4.054, 7.642], [10.306, 4.798, 14.097], [5.496, 0.445, 11.966], [3.722, 5.33, 10.079], [2.121, 0.061, 5.719], [1.067, 1.28, 6.054], [6.906, 6.329, 12.106], [4.037, 5.784, 5.542], [10.129, 0.573, 5.719], [3.039, 7.954, 10.188], [3.575, 5.255, 8.471], [0.416, 9.106, 7.144], [3.053, 1.146, 12.628], [7.108, 8.424, 6.723], [8.785, 6.952, 15.489], [5.492, 5.781, 6.356], [1.964, 9.177, 6.594], [7.089, 9.735, 10.22], [3.458, 10.384, 15.295], [1.657, 3.068, 8.359], [7.347, 8.009, 8.282], [0.537, 3.711, 11.237], [7.143, 7.17, 10.743], [6.373, 9.893, 6.563], [3.492, 9.113, 12.424], [6.934, 9.518, 19.57], [0.16, 9.12, 10.874], [0.985, 2.749, 5.345], [1.237, 5.369, 5.471], [7.356, 1.869, 10.569], [6.233, 7.219, 6.09], [6.572, 4.59, 6.03], [0.334, 4.105, 6.042], [6.367, 7.201, 13.363], [8.219, 2.084, 16.616], [2.964, 8.828, 22.555], [1.2, 3.895, 24.37], [4.712, 7.714, 22.842], [6.458, 6.308, 22.356], [5.454, 9.852, 17.427], [4.67, 2.268, 20.576], [8.217, 1.088, 24.307], [4.642, 8.766, 18.974], [4.708, 3.899, 24.369], [1.207, 1.086, 24.313], [4.706, 2.463, 22.844], [10.057, 2.053, 18.538], [1.212, 7.712, 22.849], [1.083, 3.823, 18.846], [8.204, 3.897, 24.366], [1.169, 2.284, 20.653], [6.657, 9.525, 14.88], [0.989, 2.057, 16.008], [7.523, 3.093, 14.003], [9.955, 5.047, 23.943], [5.816, 1.592, 15.756], [6.402, 6.198, 20.195], [2.951, 1.051, 22.358], [9.282, 6.127, 17.209], [2.935, 7.571, 18.666], [10.117, 0.927, 20.289], [2.954, 5.046, 23.944], [1.169, 8.777, 18.913], [6.456, 3.579, 22.548], [4.237, 5.849, 17.072], [4.705, 6.338, 24.31], [1.202, 2.461, 22.841], [4.719, 9.146, 24.37], [8.187, 3.319, 18.67], [1.222, 5.067, 20.416], [6.457, 5.048, 23.938], [8.212, 9.147, 24.368], [6.463, 8.831, 22.547], [2.916, 0.934, 20.158], [2.752, 5.701, 15.669], [9.955, 6.307, 22.363], [2.904, 6.191, 20.233], [2.899, 4.882, 18.539], [9.965, 10.299, 23.939], [9.966, 8.829, 22.555], [1.189, 7.585, 20.73], [4.708, 7.578, 20.737], [2.732, 2.242, 18.539], [1.217, 9.144, 24.376], [1.282, 10.249, 20.382], [6.33, 0.838, 20.333], [9.929, 0.973, 16.61], [8.208, 2.463, 22.837], [6.465, 10.296, 23.939], [8.273, 7.032, 20.701], [5.474, 6.874, 18.433], [6.46, 1.054, 22.356], [8.203, 6.34, 24.316], [8.212, 7.714, 22.843], [4.709, 1.088, 24.312], [2.954, 3.575, 22.558], [9.961, 1.054, 22.352], [2.949, 6.303, 22.36], [5.485, 5.309, 15.425], [4.618, 10.258, 20.408], [6.539, 1.845, 18.634], [2.983, 10.05, 18.548], [1.206, 6.336, 24.32], [2.964, 10.297, 23.944], [9.559, 9.549, 19.497], [9.954, 3.581, 22.55], [1.018, 8.004, 11.797], [9.365, 10.828, 14.554], [10.089, 6.304, 20.349], [6.707, 0.728, 17.179], [0.678, 10.072, 17.319], [1.508, 3.218, 12.435], [2.584, 0.845, 16.8], [9.585, 4.675, 19.289], [8.096, 7.57, 18.098], [4.253, 6.335, 14.196], [7.924, 4.639, 17.152], [8.908, 3.892, 13.171], [1.451, 4.099, 15.318], [8.245, 1.858, 20.615], [5.087, 4.013, 17.56], [4.505, 3.626, 19.238], [3.164, 3.247, 14.376], [4.515, 7.645, 15.841], [6.964, 4.386, 19.763], [9.05, 8.428, 13.276], [3.019, 6.524, 12.615], [8.274, 10.148, 17.38], [6.489, 3.631, 15.905], [10.288, 6.411, 12.755], [4.581, 5.029, 20.468], [4.072, 3.326, 11.84], [7.619, 7.96, 14.569], [4.899, 9.406, 15.685], [7.266, 1.069, 14.41], [10.59, 7.095, 18.497]]}, "run_times": ["melt and quench of 2 cells with the learned potential PET-MAD, 64 runs (174 atoms): 2,272 to 5,808 s each on 4 vCPUs (AMD EPYC, Intel Xeon).", "r²SCAN relaxation, 127 runs (174 atoms): 98 to 1,355 s each on 16 vCPUs (AMD EPYC, Intel Xeon).", "HSE06 single point, 4 runs (174 atoms): 565 to 763 s each on 16 vCPUs (AMD EPYC)."]}